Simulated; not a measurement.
{"formula": "LaRh2IrB", "space_group": "P4/mmm", "property": "electric field gradients and quadrupole couplings", "method": {"name": "r²SCAN", "program": "dft", "known_error": "These runs use the DFT code's usual PAW data, as the ground state did."}, "notes": ["The gradients are for atoms at rest. Vzz is the tensor's principal value of largest size. A coupling is the size of eQVzz/h, for the isotope's tabulated quadrupole moment Q (Stone, IAEA, INDC(NDS)-0833, 2021).", "Spin–orbit coupling is left out, which can move the gradients at and beside Ir. In our tests it moved some heavy elements' by next to nothing, and Bi's in Bi₂Se₃ by over half.", "The gradients are those of the magnetic state, whose order, uneven filling of the orbitals or slight distortion can give a site a gradient or an asymmetry that the structure's symmetry forbids. Where it makes a site's atoms differ, the largest is given. An NQR line leaves out the hyperfine field of that order, which would split it."], "caution": "Some of these results are doubtful; see the notes after them.", "values": {"sites": {"La": {"Vzz_1e21_V_per_m2": 3.89, "asymmetry": 0.0, "isotope": "139La", "quadrupole_coupling_size_MHz": 19.4, "highest_NQR_line_MHz": 4.15}, "Rh": {"Vzz_1e21_V_per_m2": -4.31, "asymmetry": 0.11}, "Ir": {"Vzz_1e21_V_per_m2": -24.0, "asymmetry": 0.0, "Vzz_axis": "along c (towards a neighbouring B)", "isotope": "191Ir", "quadrupole_coupling_size_MHz": 473, "highest_NQR_line_MHz": 236}, "B": {"Vzz_1e21_V_per_m2": -0.4, "asymmetry": 0.0, "isotope": "11B", "quadrupole_coupling_size_MHz": 0.396, "highest_NQR_line_MHz": 0.198}}}, "structure": {"cell": {"a": 4.299, "c": 4.214}, "sites": [["La", "1a", 0, 0, 0], ["Rh", "2e", 0, 0.5, 0.5], ["Ir", "1c", 0.5, 0.5, 0], ["B", "1d", 0.5, 0.5, 0.5]], "relaxed_in": "r²SCAN", "starting_structure": "a calculated one from the Alexandria database"}, "ground_state": {"method": "r²SCAN", "program": "dft", "energy_above_hull_meV_per_atom": 44, "magnetic_order": "ferromagnetic", "kind_of_order_is_decided_in_this_method": false}, "notes_on_the_results": {"notes": ["By Löwdin's projections in the DFT code, Ir's d orbitals hold 7.96 electrons, and dxy + dx²−y² − (dxz + dyz)/2 − dz² is +0.41, with z along the axis of Vzz. These counts move charge from anions to cations, so they compare only between sites with like neighbours, and to about 0.03 electron. A positive imbalance makes Vzz more positive, but uneven p orbitals, which aren't counted, often outweigh it.", "The gradient at Ir is less sure than the known error says.", "At La, Rh and B, a coarser mesh of k-points may change the gradient by up to a quarter, or by 0.04 × 10²¹ V/m² where it is small.", "The remaining notes are on the crystal's structure and ground state.", "The magnetic order is undecided, since the lowest states are too close to rank with confidence. DFT often gives a metal weak moments that the real one lacks, so this one's may not be real.", "We don't give the band gap with spin–orbit coupling, which is in doubt."]}, "run_times": {"this_property": ["r²SCAN single point with electric field gradients (5 atoms, 5,096 k-points, spin-polarised): 4.3 min on 4 vCPUs (Intel Xeon).", "r²SCAN single point with electric field gradients on a coarser k-mesh as a check (5 atoms, 2,420 k-points, spin-polarised): 2.0 min on 4 vCPUs (Intel Xeon).", "r²SCAN single point (5 atoms, 1,024 k-points, spin-polarised): 46 s on 4 vCPUs (AMD EPYC).", "Together these used 28 vCPU-minutes."]}}